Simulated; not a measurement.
{"formula": "Sc5ZrN4", "space_group": "C2/m", "property": "Bader charges", "method": {"name": "r²SCAN, with Bader's analysis of the density", "program": "our DFT code", "known_error": "In our tests on over 100 crystals, our DFT code's and VASP's mean charges of an element differed by 0.01 e in the median, and by about 0.3 e at most, in perchlorates, where our DFT code's match a calculation with all the electrons."}, "notes": ["Sites are numbered by element in the order of the structure's list, and are given only where an element's atoms differ by 0.05 e or more.", "A Bader charge is not an oxidation state: in a salt it's usually smaller, and in an alloy it also counts how the atoms share the space.", "Our own script averages the atoms' charges, and gives any maximum of the density on a bond between two like atoms of a non-metal or metalloid to those atoms.", "Electrons between the atoms, as in an electride, count as an atom's unless the density has a maximum there."], "values": {"mean_charges_e": {"Sc": 1.21, "Zr": 1.99, "N": -2.01}, "charges_of_unlike_sites_e": {"Sc1": 0.17, "Sc2": 1.53, "Sc3": 1.42}, "mean_basin_volumes_Å3": {"Sc": 14.5, "Zr": 11.6, "N": 14.4}}, "structure": {"cell": {"a": 13.951, "b": 3.214, "c": 6.481, "beta": 103.47}, "sites": [["Sc", "2a", 0, 0, 0], ["Sc", "4i", 0.3332, 0, 0.6497], ["Sc", "4i", 0.3372, 0, 0.1848], ["Zr", "2c", 0, 0, 0.5], ["N", "4i", 0.1686, 0, 0.5874], ["N", "4i", 0.4996, 0, 0.2467]], "relaxed_in": "r²SCAN", "starting_structure": "a calculated one from the Alexandria database"}, "ground_state": {"method": "r²SCAN", "program": "our DFT code", "energy_above_hull_meV_per_atom": 58, "magnetic_order": "none"}, "run_times": {"this_property": ["Our DFT code, r²SCAN single point with Bader charges (10 atoms, 600 k-points): 11 s on 16 vCPUs (AMD EPYC)."]}}